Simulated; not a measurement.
{"formula": "TiCoCuZn", "space_group": "F-43m", "property": "Bader charges", "method": {"name": "r²SCAN, with Bader's analysis of the density", "program": "our DFT code", "known_error": "In our tests on over 100 crystals, our DFT code's and VASP's mean charges of an element differed by 0.01 e in the median, and by about 0.3 e at most, in perchlorates, where our DFT code's match a calculation with all the electrons."}, "notes": ["A Bader charge is not an oxidation state: in a salt it's usually smaller, and in an alloy it also counts how the atoms share the space.", "Our own script averages the atoms' charges, and gives any maximum of the density on a bond between two like atoms of a non-metal or metalloid to those atoms.", "Electrons between the atoms, as in an electride, count as an atom's unless the density has a maximum there.", "The remaining notes are on the crystal's structure and ground state.", "r²SCAN puts the magnetic metals Cr, Fe and Co too low in energy beside many of their compounds, so one that has been made can seem unstable, most of all where that element is among its competing phases.", "r²SCAN can give a metal moments that are too large, or that the real one lacks, and can choose the wrong order."], "values": {"mean_charges_e": {"Ti": 1.35, "Co": -0.59, "Cu": -0.65, "Zn": -0.11}, "mean_basin_volumes_Å3": {"Ti": 9.9, "Co": 14.4, "Cu": 14.2, "Zn": 13.0}}, "structure": {"cell": {"a": 5.904}, "sites": [["Ti", "4a", 0, 0, 0], ["Co", "4c", 0.25, 0.25, 0.25], ["Cu", "4d", 0.75, 0.75, 0.75], ["Zn", "4b", 0.5, 0.5, 0.5]], "relaxed_in": "r²SCAN", "starting_structure": "a calculated one from the Open Quantum Materials Database"}, "ground_state": {"method": "r²SCAN", "program": "our DFT code", "energy_above_hull_meV_per_atom": 49, "magnetic_order": "antiferromagnetic"}, "run_times": {"this_property": ["Our DFT code, r²SCAN single point with Bader charges (8 atoms, 864 k-points, spin-polarised): 2.6 min on 4 vCPUs (Intel Xeon)."]}}